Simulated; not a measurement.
{"formula": "Li2Cr2PaO7", "space_group": "Cm", "property": "relaxed structure and formation energy", "method": {"name": "r²SCAN+U (U = 1 eV on Cr)", "program": "dft", "known_error": "On oxides and halides with a U in our tests, it missed measured formation enthalpies by 0.03 eV per atom and volumes by 1% on average."}, "notes": ["A learned potential took the relaxation's first steps, and DFT finished it. No distortion of lower symmetry was looked for, except any that an order of spins or orbitals brings, so the crystal may be unstable against one.", "The values with spin–orbit coupling rest on a further run, with no atom moved and the spins started along c. All the others leave it out. With Pa to Cm we haven't tested the coupling's effect on the formation energy against measurement, and it can differ much between functionals and between programs.", "The hull is built from a list of measured and predicted phases of these elements, in the same method. Most of those were relaxed by a learned potential and then loosely by DFT, which in a few left the potential's cell as it was.", "The energies of the metals with a U, and of O₂, F₂ and Cl₂, each have a shift that is fitted to measured formation enthalpies.", "A label such as Li1 counts that element's sites, in the structure's order.", "The formation energy is relative to bcc Li, Cr's fitted energy, tetragonal Pa and O₂'s fitted energy.", "Our list of phases has no other structure of this formula, so none was compared.", "Few compounds of Pa have been made, so a missing competing phase is likelier than usual.", "Protactinium has no stable isotope, so this crystal is radioactive.", "In our tests on oxides, the gap in r²SCAN with a U missed measured ones by 0.5 eV on average, and was about as often too wide as too narrow.", "r²SCAN+U can choose the wrong magnetic order, or give one to a crystal that really has none.", "With a U, an order of the d orbitals can distort a crystal far more than it really does."], "caution": "Some of these results are doubtful; see the notes after them.", "values": {"formation_energy_eV_per_atom": -2.681, "energy_above_hull_meV_per_atom": 122, "band_gap_eV": 0.22, "gap_is_direct": false, "least_direct_gap_eV": 0.35, "density_g_per_cm3": 5.84, "volume_Å3_per_atom": 10.92, "magnetic_order": "ferromagnetic", "kind_of_order_is_decided_in_this_method": false, "net_moment_μB_per_formula_unit": 5.0, "formation_energy_with_spin_orbit_eV_per_atom": -2.689, "band_gap_with_spin_orbit_eV": 0.22, "dimensions_of_bonding": 3, "is_polar": true, "nearest_neighbours_Å": {"Cr–O": 1.82, "Li–O": 1.93, "Pa–O": 2.01}, "neighbours": {"Li1": "7 O (4 at 1.94 to 2.01 and 3 at 2.63 to 2.74 Å) and 2 Cr at 2.69 Å [1 more O at 3.14 Å]", "Li2": "5 O (4 at 1.93 to 2.10 and 1 at 2.57 Å) [1 more O at 3.03 Å]", "Cr1": "6 O at 1.92 to 2.06 Å [CrO₆ octahedron, angles 79 to 101°]", "Cr2": "6 O (5 at 1.82 to 1.92 and 1 at 2.17 Å) [CrO₆ octahedron, uneven bonds, angles 77 to 104°]", "Pa": "7 O (6 at 2.01 to 2.33 and 1 at 2.78 Å) [1 more O at 3.33 Å]", "O1": "3 Cr (2 at 1.92 and 1 at 2.06 Å), 2 Li at 2.01 and 2.57 Å and 1 Pa at 2.78 Å", "O2": "1 Li at 1.94 Å, 1 Cr at 1.95 Å and 1 Pa at 2.01 Å", "O3": "2 Cr at 1.98 and 2.17 Å, 2 Li at 2.00 Å and 1 Pa at 2.20 Å", "O4": "2 Cr at 1.87 and 1.92 Å and 2 Li at 2.10 Å", "O5": "1 Cr at 1.91 Å, 2 Pa at 2.33 Å and 2 Li at 2.74 Å", "O6": "3 Cr (1 at 1.82 and 2 at 1.94 Å) and 1 Li at 2.63 Å", "O7": "2 Li at 1.93 and 1.94 Å (127° apart) and 2 Pa at 2.25 Å"}, "shortest_distances_of_other_pairs_Å": {"Cr–Cr": 2.91, "Li–Pa": 3.02, "Cr–Pa": 3.47, "Li–Li": 3.47, "Pa–Pa": 3.8}, "lowest_mixture_of_other_formulas": [{"formula": "LiCrO2", "space_group": "R-3m", "share_of_atoms": 0.333, "formation_energy_eV_per_atom": -2.41, "structure_is_from": "the Materials Project"}, {"formula": "LiPa3O8", "space_group": "Pm-3m", "share_of_atoms": 0.333, "formation_energy_eV_per_atom": -3.796, "structure_is_from": "Alexandria"}, {"formula": "Li2CrO4", "space_group": "R-3", "share_of_atoms": 0.194, "formation_energy_eV_per_atom": -2.08, "structure_is_from": "the Materials Project"}, {"formula": "Cr2O3", "space_group": "R-3c", "share_of_atoms": 0.139, "formation_energy_eV_per_atom": -2.375, "structure_is_from": "the Materials Project"}], "energy_above_that_mixture_meV_per_atom": 122}, "structure": {"cell": {"a": 9.89, "b": 3.803, "c": 6.998, "beta": 95.23}, "sites": [["Li", "2a", 0, 0, 0], ["Li", "2a", 0.0465, 0, 0.4979], ["Cr", "2a", 0.3332, 0, 0.7001], ["Cr", "2a", 0.6367, 0, 0.8251], ["Pa", "2a", 0.318, 0, 0.1931], ["O", "2a", 0.1602, 0, 0.8436], ["O", "2a", 0.2359, 0, 0.4451], ["O", "2a", 0.4441, 0, 0.9497], ["O", "2a", 0.511, 0, 0.6094], ["O", "2a", 0.6952, 0, 0.0922], ["O", "2a", 0.8003, 0, 0.7253], ["O", "2a", 0.9365, 0, 0.255]], "relaxed_in": "r²SCAN+U (U = 1 eV on Cr)", "before_relaxation": {"source": "a calculated one from the Alexandria database", "space_group": "Imm2", "cell": {"a": 3.82, "b": 13.876, "c": 4.976}, "sites": [["Li", "4d", 0, 0.3854, 0], ["Cr", "4d", 0, 0.2669, 0.4674], ["Pa", "2a", 0, 0, 0.1176], ["O", "2b", 0, 0.5, 0.8248], ["O", "4d", 0, 0.1294, 0.3532], ["O", "4d", 0, 0.2436, 0.8525], ["O", "4d", 0, 0.3983, 0.3888]]}}, "notes_on_the_results": {"notes": ["The crystal's relaxation moved far from the starting structure.", "The crystal's relaxation began in space group Imm2 with 12 atoms in the primitive cell, and didn't keep that symmetry.", "Through its 7 O, Li1 shares faces with 2 Cr and 1 Pa, edges with 2 Li, 2 Cr and 2 Pa, and corners with 2 Li, 2 Cr and 2 Pa. Through its 5 O, Li2 shares edges with 3 Cr, and corners with 4 Li (Li–O–Li 102 to 130°), 2 Cr and 4 Pa. Through its 6 O, Cr1 shares edges with 3 Li, 3 Cr and 1 Pa, and corners with 3 Li, 2 Cr (Cr–O–Cr 157°) and 1 Pa. Through its 6 O, Cr2 shares faces with 2 Li, edges with 2 Li, 3 Cr and 2 Pa, and corners with 1 Li, 2 Cr (Cr–O–Cr 165°) and 1 Pa. Through its 7 O, Pa shares a face with 1 Li, edges with 2 Li, 3 Cr and 2 Pa, and corners with 6 Li and 2 Cr.", "The magnetic order is undecided, since no other order was obtained on this structure.", "Occupations of the d shells' natural orbitals, out of 1 for each spin, with U = 1 eV on Cr: Cr2, majority 0.98 × 2, 0.53, 0.41, 0.34 and minority 0.31, 0.28, 0.19, 0.15, 0.12; Cr1, majority 0.98, 0.96, 0.92, 0.33, 0.32 and minority 0.25, 0.24, 0.10 × 3.", "The electrons with a U may settle in several states, and this is the lowest that a search found in this cell. The orbitals with a U have less symmetry than the starting structure, and the atoms were free to follow.", "The band gap is indirect, from the zone-boundary point k = (1, 0, 0) to the zone-boundary point k = (0, 0, 0.5). Both edges of the gap belong to the majority spin. The least direct gap within one spin lies at the zone-boundary point k = (1, 0, 0). Here k is in the reciprocal axes of the conventional cell.", "Spin–orbit coupling changes the gap by at most a third, and on average narrows the direct gaps by under a third of the least one, so the bands are taken not to be inverted by it."]}, "run_times": {"relaxation_and_ground_state": ["The learned potential PET-OMat, first guess at the structure, which DFT may not use (12 atoms): 14 s on 4 vCPUs (AMD EPYC).", "r²SCAN+U single point, 31 runs (12 atoms): from 28 s (135 k-points, light settings) to 2.5 min (144 k-points, spin-polarised, light settings) on 4 vCPUs (Intel Xeon), summing to 35 min.", "r²SCAN+U single point, 43 runs (spin-polarised): from 12 s (24 atoms, 72 k-points, light settings) to 7.1 min (48 atoms, 96 k-points) on 16 vCPUs, summing to 46 min.", "r²SCAN+U search for the lowest filling of the orbitals, 3 runs (12 atoms, spin-polarised, light settings): from 24 s (24 k-points) to 3.3 min (32 k-points) on 4 vCPUs (Intel Xeon), summing to 4.4 min.", "r²SCAN+U relaxation, 20 runs (spin-polarised): from 78 s (12 atoms, 336 k-points, 2 steps) to 92 min (24 atoms, 144 k-points, 33 steps) on 16 vCPUs, summing to 4.7 h.", "r²SCAN+U relaxation, unconverged, 2 runs (spin-polarised, 30 steps): 46 min (24 atoms, 80 k-points) and 63 min (48 atoms, 48 k-points) on 16 vCPUs (Intel Xeon).", "r²SCAN+U relaxation, stopped by an error, 2 runs (spin-polarised, 40 steps): 38 min (12 atoms, 280 k-points) and 41 min (24 atoms, 140 k-points) on 16 vCPUs (Intel Xeon).", "r²SCAN+U single point with band energies, 3 runs (12 atoms, spin-polarised): from 37 s (96 k-points, bands at 21 k-points) to 68 s (324 k-points, bands at 61 k-points) on 16 vCPUs, summing to 2.7 min.", "r²SCAN+U+SOC single point with band energies, 2 runs (12 atoms, 96 k-points): 2.9 min (bands at 21 k-points) and 9.6 min (with a search for the band edges over many further k-points) on 16 vCPUs (Intel Xeon).", "Together these used 144 vCPU-hours."]}}